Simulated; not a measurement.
{"formula": "LiNb3O8", "space_group": "P2_1/c", "property": "relaxed structure and ground state", "method": {"name": "r²SCAN+D4", "program": "dft", "in_general": "The crystal is relaxed with density functional theory in a plane-wave PAW code, using r²SCAN+D4, with spin. That is r²SCAN, a meta-GGA functional, with the D4 correction for dispersion forces. DFT starts from a learned potential's guess (PET-MAD or PET-OMat) where that lies near the starting structure, and from the starting structure too where the guess goes far. A few collinear magnetic orders are tried wherever a moment survives, and the relaxation keeps the starting symmetry unless such an order lowers it. All this is at 0 K, for perfectly ordered crystals, without zero-point energy, spin–orbit coupling or a Hubbard U. D4 adds an attraction between pairs of atoms, whose strength goes by their elements, their numbers of neighbours and their estimated charges, and a term for triples. For many elements the pairs' strength can change abruptly with the number of neighbours, which put steps of up to 40 meV per atom in the energies of their measured crystals as we scaled the cells. Such steps turned up with Be, Na, Mg, K, Ca, Cr, Mn, Fe, Co, Ni, Rb, Sr, Tc, Ru, Pd, In, Sn, Cs, Ba, Eu, Re, Os, Tl and Pb, though seldom with some of them. Smaller ones, of up to about 7 meV per atom, also turned up with some of the other elements, most often Mo and W."}, "values": {"volume_Å3_per_atom": 11.37, "density_g_per_cm3": 5.03, "formation_energy_eV_per_atom": -2.908, "band_gap_eV": 3.61, "least_direct_gap_eV": 3.67, "magnetic_order": "none"}, "structure": {"cell": {"a": 7.468, "b": 5.011, "c": 15.287, "beta": 107.37}, "sites": [["Li", "4e", 0.2392, 0.2429, 0.0793], ["Nb", "4e", 0.0194, 0.7426, 0.1648], ["Nb", "4e", 0.2515, 0.7461, 0.426], ["Nb", "4e", 0.4908, 0.2342, 0.3313], ["O", "4e", 0.0014, 0.0641, 0.0984], ["O", "4e", 0.0857, 0.5828, 0.784], ["O", "4e", 0.1478, 0.0682, 0.4515], ["O", "4e", 0.237, 0.5961, 0.1551], ["O", "4e", 0.2778, 0.0802, 0.845], ["O", "4e", 0.3529, 0.6014, 0.5398], ["O", "4e", 0.4133, 0.0682, 0.2174], ["O", "4e", 0.4618, 0.5775, 0.8999]], "relaxed_in": "r²SCAN+D4", "starting_structure": "a measured one from the Crystallography Open Database", "before_relaxation": {"space_group": "P2_1/c", "cell": {"a": 7.457, "b": 5.033, "c": 15.262, "beta": 107.34}, "sites": [["Li", "4e", 0.2403, 0.2327, 0.0799], ["Nb", "4e", 0.0167, 0.7424, 0.1646], ["Nb", "4e", 0.2508, 0.7451, 0.4249], ["Nb", "4e", 0.4917, 0.2304, 0.3315], ["O", "4e", 0.0005, 0.0598, 0.0989], ["O", "4e", 0.0852, 0.5886, 0.7843], ["O", "4e", 0.1472, 0.0613, 0.4515], ["O", "4e", 0.2354, 0.6, 0.1558], ["O", "4e", 0.2775, 0.0855, 0.8449], ["O", "4e", 0.3551, 0.6077, 0.5389], ["O", "4e", 0.4154, 0.0674, 0.2183], ["O", "4e", 0.4625, 0.5796, 0.8994]]}}, "measured": ["Measured at an unlisted temperature: a = 7.457 Å, b = 5.033 Å, c = 15.262 Å and β = 107.34° (Acta Chemica Scandinavica, 1971; COD 9015591). The relaxed volume is 0.1% smaller. In the measured cell, the relaxed fractional coordinates put every atom within 0.06 Å of its measured place."], "notes_on_the_results": {"notes": ["Relaxed LiNb₃O₈: space group P2_1/c, 48 atoms in the primitive cell, 11.37 Å³ per atom, 5.03 g/cm³", "Neighbours: Li has 6 O at 2.09 to 2.34 Å [LiO₆ octahedron, uneven bonds, angles 76 to 106°]. Nb1 has 6 O (5 at 1.83 to 2.06 and 1 at 2.35 Å) [NbO₆ octahedron, uneven bonds, angles 74 to 106°]. Nb2 and Nb3 have 6 O at 1.83 to 2.32 Å [NbO₆ octahedron, uneven bonds, angles 75 to 107°]. O1, O3 and O7 have 2 Nb at 1.86 to 2.05 Å and 1 Li at 2.09 to 2.30 Å. O2 and O5 have 3 Nb (2 at 1.91 to 2.10 and 1 at 2.32 to 2.35 Å, the nearest two 132 to 134° apart). O4 and O6 have 2 Nb (1 at 1.83 and 1 at 2.10 to 2.13 Å) and 1 Li at 2.09 to 2.12 Å. O8 has 2 Nb at 1.93 and 1.94 Å (135° apart) and 1 Li at 2.34 Å. The shortest Li–Nb distance is 3.22 Å and Nb–Nb 3.25 Å.", "Formation energy: −2.908 eV per atom, from bcc Li (space group Im-3m), bcc Nb (space group Im-3m) and O₂ molecules.", "Magnetism: no moments survive from a start with parallel spins.", "Band gap (r²SCAN+D4): 3.61 eV, indirect, from the zone-boundary point k = (0.5, 0, 0) to a point near k = (0, 0.27, 0). The least direct gap is 3.67 eV, at Γ. Here k is in the reciprocal axes of the conventional cell."]}, "run_times": {"this_calculation": ["The learned potential PET-MAD, first guess at the structure, which DFT may not use (48 atoms): 13 s on 4 vCPUs (Intel Xeon).", "r²SCAN+D4 single point, 2 runs (48 atoms): 11 s (18 k-points, spin-polarised) and 35 s (80 k-points) on 16 vCPUs.", "r²SCAN+D4 relaxation (48 atoms, 18 k-points, 8 steps): 16 s on 16 vCPUs (AMD EPYC).", "r²SCAN+D4 single point with band energies, 3 runs (48 atoms, 18 k-points): from 11 s (bands at 15 k-points) to 20 s (bands at 56 k-points) on 16 vCPUs (AMD EPYC), summing to 49 s.", "Together these used 30 vCPU-minutes."]}}